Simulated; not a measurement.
{"formula": "AgCdInSe3", "space_group": "Cm", "property": "point defect", "of": {"defect": "F on Se's site", "site": ["Se", "2a", 0.4988, 0, 0.2459]}, "method": {"name": "HSE06 supercell at one k-point, with the atoms held where r²SCAN+rVV10 left them after a search in PBEsol, and corrected for its size", "program": "VASP 6.6.1, with our DFT code for the band gap and the permittivities, and pydefect 0.10.1 for the correction", "known_error": "Twenty donors' levels were 0.13 eV from measured ones on average, but the eight deeper than 0.1 eV were 0.3 off and the worst 1.2."}, "notes": ["A shallow level's depth isn't the hybrid's own, since the model takes its mass and permittivity from the study in r²SCAN.", "The remaining notes are on the crystal's structure and ground state.", "r²SCAN+rVV10 puts Cu's and Ag's filled d levels too high, so such a compound's gap is typically 0.6 to 1.1 eV too narrow, and can close."], "caution": "Some of these results are doubtful; see the notes after them.", "values": {"host_band_gap_eV": 0.74, "stable_charges": [1, 0], "transition_levels": [{"charges": "+1/0", "above_valence_band_eV": 0.73, "below_conduction_band_eV": 0.01, "kind": "shallow donor"}]}, "structure": {"cell": {"a": 14.222, "b": 4.262, "c": 6.125, "beta": 115.62}, "sites": [["Ag", "2a", 0, 0, 0], ["Cd", "2a", 0.3344, 0, 0.3319], ["In", "2a", 0.6626, 0, 0.6458], ["Se", "2a", 0.1652, 0, 0.9042], ["Se", "2a", 0.4988, 0, 0.2459], ["Se", "2a", 0.831, 0, 0.5826]], "relaxed_in": "r²SCAN+rVV10", "starting_structure": "a calculated one, made by putting other elements into a structure from the Materials Project or the Crystallography Open Database and relaxing it with the learned potential PET-OMat"}, "ground_state": {"method": "r²SCAN+rVV10", "program": "our DFT code", "energy_above_hull_meV_per_atom": 14, "magnetic_order": "none"}, "notes_on_the_results": {"notes": ["Charges from +1 to −1 were calculated, in a supercell of 48 atoms whose images lie 10.5 Å apart. There, at one mean-value k-point, away from Γ, VASP relaxed eleven defect structures with PBEsol, and then, with r²SCAN+rVV10, the best at each charge that the defect held. A relaxation stops, often at its first step in the second functional, once it is predicted to gain under 4 meV more in the first or 8 meV in the second, and that gain is counted. One that runs out of steps may have up to 50 meV left. The size correction (after Kumagai and Oba) uses a static permittivity of 10.0 to 11.1 by axis, from our DFT code's perturbation theory with r²SCAN. That functional gives this crystal a direct gap of only 0.22 eV, so the permittivity is a rough one, from a coarse k-mesh that avoids the points of high symmetry. Of three sites it is on the one that is lowest at a charge of +1, by 0.26 and 0.28 eV in PBEsol. Its other charges were started only there, and on another site its levels may differ.", "VASP then ran HSE06 on three of the defect's structures and on the perfect cell, with the atoms held. Those are the states that were stable in r²SCAN or might become so, and the hybrid hasn't tested any other charge. The valence-band top is the perfect cell's highest level, moved by r²SCAN's step from its k-point to the true top, and the gap of 0.7 eV is HSE06's by our DFT code.", "As the Fermi level rises through the gap, the defect's charge goes from +1 to 0. (+1/0) is shallow: no deeper state of its electron was found, and a hydrogen-like model with a calculated band mass of 0.091 free-electron masses binds it by roughly 0.011 eV. No negative state was found to be stable in the gap (though the crossing (+1/−1) lies only 0.48 eV inside the conduction band).", "Counting from the valence-band top, the study from r²SCAN+rVV10's energies, in the same gap, has (+1/0) shallow, about 0.011 eV from the conduction-band bottom by a hydrogen-like model.", "At a charge of +1, it has 1 In at 2.09 Å and 1 Cd at 2.28 Å, where Se had 1 In at 2.55 Å, 2 Ag at 2.61 Å and 1 Cd at 2.61 Å (of which 2 Ag are now 3.74 Å away), and lies 0.9 Å off the site.", "With so narrow a gap in r²SCAN the bands are far from parabolic, so the band mass is rough, and so is a shallow level's depth. Only the nearest neighbours are listed, so longer bonds may be left out."]}, "run_times": {"this_property": ["Our DFT code, r²SCAN single point, 2 runs (6 atoms): 9 s (60 k-points) and 12 s (243 k-points) on 4 vCPUs.", "Our DFT code, r²SCAN single point with band energies, 4 runs (6 atoms, 135 k-points): from 10 s (bands at 5 k-points) to 32 s (bands at 205 k-points) on 4 vCPUs, summing to 80 s.", "Our DFT code, HSE06 single point with band energies, 2 runs (6 atoms, 135 k-points): 2.5 min (bands at 1 k-point) and 3.6 min (bands at 5 k-points) on 16 vCPUs (AMD EPYC).", "Our DFT code, HSE06 single point (6 atoms, 135 k-points): 2.6 min on 16 vCPUs (AMD EPYC).", "Our DFT code, r²SCAN DFPT permittivity and Born charges with their ground state (6 atoms, 48 k-points): 3.6 min on 4 vCPUs (AMD EPYC).", "Our DFT code, r²SCAN DFPT Γ-point phonons with their ground state (6 atoms, 48 k-points): 4.3 min on 16 vCPUs (AMD EPYC).", "pydefect, finite-size charge corrections, 13 runs: 2 to 3 s each on 4 vCPUs, summing to 28 s.", "Its runs, timed or not, include those on the perfect crystal, and the semilocal search for the defect's structures."]}}